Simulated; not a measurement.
{"formula": "BaMg3Sn2", "space_group": "C2/m", "property": "phonon spectrum", "method": {"name": "harmonic phonons by finite displacements in r²SCAN", "program": "The DFT code for the forces and phonopy 4.13 for the interpolation, with our own scripts for the force constants and sums", "known_error": "In our tests on crystals that r²SCAN makes metals without moments, the entropy at 298 K was typically 2% from the measured one and at worst 13% too low (13 crystals), the highest optical frequency at Γ, without any longitudinal shift, typically 4% and at worst 14% (14), and the zone's boundary wasn't tested."}, "notes": ["The force constants are from frozen waves at 6 distinct wavevectors, on a superlattice that is at least 9 Å across.", "The electrons are smeared by 0.15 eV, which weakens any anomaly that comes from the Fermi surface.", "On a superlattice under 10 Å across the displacements may be off by 5% or more, since it has few of the long waves on which they rest.", "The sums over the modes are given whether or not the crystal survives to each temperature, and leave out anharmonicity, thermal expansion and the electrons' part.", "The k-points can move a metal's low modes far: in our tests a denser mesh raised one by half in one metal, and made a large imaginary one real in another.", "An instability that the Fermi surface causes between the calculated wavevectors could be missed, as could a weak one to a uniform strain.", "The Debye temperature is that of a Debye spectrum with the same mean frequency, and can lie far from the usual one, which rests on the sound waves.", "The dispersion's lines are in the reciprocal axes of the conventional cell, and run from Γ up to the wave that doubles the primitive cell. A point with * is interpolated, which is least sure for the lowest branches, and can make a real mode imaginary. On a superlattice under 10 Å across, a low mode with * can be off by half or more, as one was in our test of HfVGe.", "Wavevectors q are in the reciprocal axes of the conventional cell.", "The values leave out spin–orbit coupling."], "caution": "Some of these results are doubtful; see the notes after them.", "values": {"has_imaginary_modes": false, "highest_frequency_cm-1": 291, "optical_frequencies_at_gamma_cm-1": [58, 61, 64, 65, 69, 69, 80, 81, 83, 83, 86, 94, 99, 101, 125, 128, 141, 145, 154, 172, 180, 182, 185, 188, 191, 212, 216, 234, 240, 246, 249, 286, 287], "frequencies_at_zone_boundary_cm-1": {"q = (1, 0, 1/2)": [32, 42, 46, 47, 55, 56, 64, 69, 69, 82, 82, 82, 90, 93, 93, 96, 102, 123, 128, 144, 149, 151, 172, 173, 183, 185, 186, 188, 202, 226, 235, 237, 247, 248, 282, 291], "q = (1, 0, 0)": [44, 44, 50, 50, 61, 63, 65, 66, 72, 74, 77, 80, 81, 83, 94, 94, 102, 128, 130, 144, 145, 151, 172, 174, 184, 185, 185, 190, 203, 227, 232, 239, 248, 248, 283, 291], "q = (0, 0, 1/2)": [44, 46, 47, 48, 61, 61, 63, 67, 69, 71, 73, 74, 83, 86, 98, 99, 106, 123, 127, 146, 147, 154, 171, 178, 182, 184, 189, 190, 213, 217, 232, 241, 247, 248, 285, 287], "q = (1/2, 1/2, 1/2)": [58, 58, 61, 62, 67, 69, 72, 75, 79, 83, 83, 90, 92, 101, 101, 106, 107, 119, 130, 139, 144, 150, 160, 173, 179, 182, 187, 194, 212, 222, 227, 234, 244, 255, 276, 284], "q = (1/2, 1/2, 0)": [59, 60, 63, 67, 67, 69, 71, 73, 76, 80, 87, 90, 92, 100, 101, 102, 108, 117, 129, 129, 143, 151, 160, 172, 179, 182, 186, 193, 212, 222, 226, 234, 244, 257, 276, 286]}, "dispersion_cm-1": {"(ζ, 0, 0)": {"ζ = 0": [0, 0, 0, 58, 61, 64, 65, 69, 69, 80, 81, 83, 83, 87, 94, 99, 101, 125, 128, 141, 145, 154, 171, 180, 182, 185, 188, 191, 212, 216, 234, 240, 246, 249, 286, 287], "ζ = 1/2*": [25, 25, 38, 59, 61, 62, 63, 67, 71, 75, 78, 82, 84, 90, 91, 96, 102, 126, 130, 143, 144, 152, 172, 178, 183, 184, 187, 190, 206, 224, 230, 241, 247, 249, 284, 290], "ζ = 1": [44, 44, 50, 50, 61, 63, 65, 66, 72, 74, 77, 80, 81, 83, 94, 94, 102, 128, 130, 144, 145, 151, 172, 174, 184, 185, 185, 190, 203, 227, 232, 239, 248, 248, 283, 291]}, "(0, ζ, 0)": {"ζ = 0": [0, 0, 0, 58, 61, 64, 65, 69, 69, 80, 81, 83, 83, 87, 94, 99, 101, 125, 128, 141, 145, 154, 171, 180, 182, 185, 188, 191, 212, 216, 234, 240, 246, 249, 286, 287], "ζ = 1/2*": [59, 60, 62, 65, 68, 68, 71, 77, 78, 80, 84, 88, 93, 100, 101, 102, 108, 118, 128, 131, 142, 151, 161, 174, 178, 184, 185, 192, 215, 219, 226, 233, 246, 257, 276, 286], "ζ = 1": [44, 44, 50, 50, 61, 63, 65, 66, 72, 74, 77, 80, 81, 83, 94, 94, 102, 128, 130, 144, 145, 151, 172, 174, 184, 185, 185, 190, 203, 227, 232, 239, 248, 248, 283, 291]}, "(0, 0, ζ)": {"ζ = 0": [0, 0, 0, 58, 61, 64, 65, 69, 69, 80, 81, 83, 83, 87, 94, 99, 101, 125, 128, 141, 145, 154, 171, 180, 182, 185, 188, 191, 212, 216, 234, 240, 246, 249, 286, 287], "ζ = 1/4*": [24, 26, 38, 57, 61, 62, 64, 64, 70, 76, 78, 82, 84, 85, 97, 99, 103, 125, 127, 144, 146, 154, 171, 179, 182, 184, 188, 190, 212, 216, 233, 241, 246, 248, 285, 287], "ζ = 1/2": [44, 46, 47, 48, 61, 61, 63, 67, 69, 71, 73, 74, 83, 86, 98, 99, 106, 123, 127, 146, 147, 154, 171, 178, 182, 184, 189, 190, 213, 217, 232, 241, 247, 248, 285, 287]}}, "density_of_states": {"bin_width_cm-1": 20, "percent_of_modes": [0, 1, 8, 18, 15, 6, 7, 6, 8, 9, 4, 7, 6, 1, 5]}, "mean_frequency_cm-1": 139, "mean_frequency_by_element_cm-1": {"Ba": 70, "Mg": 191, "Sn": 96}, "debye_temperature_of_the_mean_frequency_K": 267, "widest_gap_cm-1": 18, "branch_groups": [{"branches": 17, "range_cm-1": [0, 108], "kinetic_energy_percent": {"Sn": 57, "Ba": 34}}, {"branches": 17, "range_cm-1": [117, 257], "kinetic_energy_percent": {"Mg": 86, "Sn": 13}}, {"branches": 2, "range_cm-1": [275, 291], "kinetic_energy_percent": {"Mg": 96}}], "zero_point_energy_meV_per_atom": 25.9, "vibrational_free_energy_meV_per_atom": {"50 K": 25, "100 K": 19, "200 K": -5, "298 K": -40, "600 K": -191, "1000 K": -452}, "vibrational_entropy_J_per_K_mol_atoms": {"50 K": 5.8, "100 K": 15.5, "200 K": 29.7, "298 K": 39.0, "600 K": 56.0, "1000 K": 68.6}, "isochoric_heat_capacity_J_per_K_mol_atoms": {"50 K": 10.0, "100 K": 17.8, "200 K": 22.6, "298 K": 23.8, "600 K": 24.7, "1000 K": 24.8}, "isochoric_specific_heat_at_298_K_J_per_g_K": 0.319, "mean_on_site_force_constant_N_per_m": {"Ba": 43, "Mg": 57, "Sn": 77}, "rms_displacement_along_one_axis_at_298_K_Å": {"Ba": 0.117, "Mg": 0.121, "Sn": 0.106}, "rms_displacement_along_one_axis_at_0_K_Å": {"Ba": 0.043, "Mg": 0.065, "Sn": 0.042}, "rms_displacement_by_axis_at_298_K_Å": {"Ba": {"a": 0.124, "b": 0.11, "c": 0.125}, "Mg": {"a": 0.117, "b": 0.12, "c": 0.12}, "Sn": {"a": 0.104, "b": 0.105, "c": 0.108}}}, "structure": {"cell": {"a": 18.301, "b": 4.721, "c": 8.862, "beta": 115.18}, "sites": [["Ba", "4i", 0.1451, 0, 0.0613], ["Mg", "4i", 0.0449, 0, 0.382], ["Mg", "4i", 0.3179, 0, 0.5521], ["Mg", "4i", 0.4099, 0, 0.3398], ["Sn", "4i", 0.198, 0, 0.6875], ["Sn", "4i", 0.4846, 0, 0.8217]], "relaxed_in": "r²SCAN", "starting_structure": "a calculated one from the Alexandria database"}, "ground_state": {"method": "r²SCAN", "program": "dft", "energy_above_hull_meV_per_atom": 16, "magnetic_order": "none"}, "notes_on_the_results": {"notes": ["The zone's boundary is listed only where a wave doubles the cell. The softest mode there has 55% of its kinetic energy on Sn, 32% on Ba and 12% on Mg.", "It's calculated as a metal, without LO–TO splitting, so if the real crystal has a gap, the top of each band of modes may be too low."]}, "run_times": {"this_property": ["r²SCAN single point, 97 runs: from 13 s (12 atoms, 192 k-points) to 76 s (24 atoms, 96 k-points) on 16 vCPUs, summing to 65 min.", "phonopy, phonon spectrum and thermal properties from given force constants (12 atoms): 2 s on 4 vCPUs (Intel Xeon).", "phonopy, phonon density of states from given force constants (12 atoms): 2 s on 4 vCPUs (Intel Xeon).", "phonopy, phonon dispersion from given force constants (12 atoms): 1 s on 4 vCPUs (Intel Xeon).", "Together these used 17 vCPU-hours."]}}